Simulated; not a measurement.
{"formula": "Fe2Ni6Ge", "space_group": "C2/m", "property": "plasma frequency and Fermi velocity", "method": {"name": "r²SCAN", "program": "The DFT code and BoltzTraP2 26.3.1", "known_error": "In our tests on 28 metals, its plasma frequencies missed the measured ones by 13% in the median and were mostly too high, most of all in the magnets Fe and FeSn, at 1.7 and 2.6 times the measured."}, "notes": ["BoltzTraP2 interpolated the bands from 12826 irreducible k-points. The sums over the Fermi surface are at 300 K, without spin–orbit coupling. The plasma frequency is Drude's, unscreened. All electrons are taken to have one mean free path λ, which isn't calculated. Correlations that make electrons heavier are left out.", "These are the figures of the magnetic order that is given, and can change much with that order.", "The remaining notes are on the crystal's structure and ground state.", "r²SCAN puts the magnetic metals Cr, Fe and Co too low in energy beside many of their compounds, so one that has been made can seem unstable, most of all where that element is among its competing phases.", "r²SCAN can give a metal moments that are too large, or that the real one lacks, and can choose the wrong order."], "values": {"plasma_frequency_eV": 4.7, "rms_fermi_velocity_1e5_m_per_s": 3.75, "resistivity_times_mean_free_path_1e-16_ohm_m2": 12.4, "lowest_plasma_frequency_eV": 3.97, "highest_plasma_frequency_eV": 5.09, "resistivity_times_mean_free_path_along_best_axis_1e-16_ohm_m2": 9.29, "resistivity_times_mean_free_path_along_worst_axis_1e-16_ohm_m2": 16.4, "spin_polarisation_of_current_percent": 85}, "structure": {"cell": {"a": 7.772, "b": 3.605, "c": 7.457, "beta": 106.12}, "sites": [["Fe", "4i", 0.3187, 0, 0.7611], ["Ni", "4i", 0.0041, 0, 0.3318], ["Ni", "4i", 0.336, 0, 0.4469], ["Ni", "4i", 0.3393, 0, 0.1085], ["Ge", "2a", 0, 0, 0]], "relaxed_in": "r²SCAN", "starting_structure": "a calculated one from the Alexandria database"}, "ground_state": {"method": "r²SCAN", "program": "dft", "energy_above_hull_meV_per_atom": 61, "magnetic_order": "ferromagnetic"}, "notes_on_the_results": {"notes": ["The plasma frequency is 5.09 eV along b, 4.95 along a and 3.97 normal to the ab plane, with a root mean square of 4.70.", "The resistivity times λ is 9.29 × 10⁻¹⁶ Ω m² along b, 13.5 at 7° from a and 16.4 at 7° from the normal to the ab plane, with a harmonic mean of 12.4.", "The mean plasma frequency is 4.51 eV for the majority spin and 1.30 eV for the minority spin, which add in squares. In these sums the two spins have 0.17 and 0.50 states per eV and atom, with root-mean-square velocities of 7.23 and 1.20 × 10⁵ m/s. With one relaxation time, the current's spin polarisation is 85%, in favour of the majority spin."]}, "run_times": {"this_property": ["r²SCAN single point with band energies, 49 runs (9 atoms, 960 k-points, spin-polarised): from 27 s (bands at 286 k-points) to 48 s (bands at 320 k-points) on 16 vCPUs (AMD EPYC), summing to 31 min.", "BoltzTraP2, band interpolation and Boltzmann transport, 3 runs (9 atoms, 13 bands): from 19 s (209 irreducible k-points) to 44 s (1,566 irreducible k-points) on 4 vCPUs (AMD EPYC), summing to 86 s.", "BoltzTraP2, band interpolation and Boltzmann transport, 2 runs (9 atoms, 13 bands): 52 s (4,450 irreducible k-points) and 8.5 min (12,826 irreducible k-points) on 32 vCPUs (AMD EPYC).", "Together these used 13 vCPU-hours."]}}